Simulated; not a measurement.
{"formula": "RbKCl2F8", "space_group": "I-4", "property": "refractive index and optical absorption", "method": {"name": "r²SCAN by independent particles, moved to HSE06's gap, without excitons, local fields, phonons or spin–orbit coupling", "program": "dft", "known_error": "In our tests on 54 crystals with direct gaps over 1.2 eV, it missed the refractive index measured below the gap by 3% on average, while Abbe numbers were about a quarter too high, and absorption near the edge was often only half the measured."}, "notes": ["Local fields, which are strong in a molecule or a molecular ion, would lower the index most along its bonds, and can halve the birefringence.", "The onsets rest on HSE06's gap, which is too narrow in such halides, and leave out excitons, which lower a real edge and so take back part of that error. In our tests on five, that gap lay from 1.5 eV under the measured edge of absorption to 0.3 above it.", "Coordinates of k are in the reciprocal axes of the conventional cell.", "The remaining notes are on the crystal's structure and ground state.", "The gap of a halide in r²SCAN is typically 25 to 35% too narrow, by our tests."], "structure": {"cell": {"a": 6.03, "c": 10.812}, "sites": [["Rb", "2a", 0, 0, 0], ["K", "2c", 0, 0.5, 0.25], ["Cl", "2b", 0, 0, 0.5], ["Cl", "2d", 0, 0.5, 0.75], ["F", "8g", 0.0629, 0.2943, 0.493], ["F", "8g", 0.1176, 0.7776, 0.7549]], "relaxed_in": "r²SCAN", "starting_structure": "a calculated one from the Alexandria database"}, "values": {"refractive_index_at_long_wavelengths": 1.64, "electronic_permittivity": 2.7, "refractive_index_at_589_nm": 1.67, "refractive_index_at_589_nm_by_polarisation": {"across c": 1.8, "along c": 1.37}, "birefringence_at_long_wavelengths": 0.402, "birefringence_at_589_nm": 0.434, "abbe_number": 33, "onset_of_direct_absorption_at_1_per_μm_eV": 5.54, "onset_above_band_gap_eV": 0.18, "onset_of_direct_absorption_at_10_per_μm_eV": 6.25, "direct_absorption_at_589_nm_per_μm": 0, "efficiency_of_an_ideal_solar_cell_0.5_μm_thick_by_direct_absorption_percent": 0.0}, "ground_state": {"method": "r²SCAN", "program": "dft", "energy_above_hull_meV_per_atom": 35, "magnetic_order": "none"}, "notes_on_the_results": {"notes": ["Every transition is moved up by 1.52 eV, which makes the least direct gap 5.48 eV, as in HSE06. The band gap in HSE06 is 5.36 eV, and without phonons nothing is absorbed between the two.", "The transition across r²SCAN's least direct gap, at a point near k = (0.09, 0.36, 0), is forbidden or nearly so: its Kane energy 2|p|²/m is under 0.01 eV. The first transition at that point whose mean Kane energy is 1 eV or more lies 1.13 eV higher.", "The polarisations' onsets lie close together: their spread, from where one reaches 1 per μm to where all do, is 0.02 eV.", "Up to 12 eV, the mean ε₂, smoothed by 0.1 eV, has peaks of 10 at 6.8 eV and 7.5 at 9.2 eV."]}, "run_times": {"this_property": ["HSE06 single point with band energies (12 atoms, 3×3×3 k-mesh, bands at 6 k-points): 16 s on 16 vCPUs (Intel Xeon).", "r²SCAN single point with independent-particle optics (12 atoms, 5×5×5 k-mesh, 85 bands, k·p interpolation between the k-points): 51 s on 4 vCPUs (Intel Xeon).", "r²SCAN single point with independent-particle optics (12 atoms, 5×5×5 k-mesh, 1 k-point for the optics, 23 empty bands): 15 s on 4 vCPUs (Intel Xeon).", "Together these used 8.7 vCPU-minutes."]}}